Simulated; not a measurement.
{"formula": "NaNp2F9", "space_group": "Pnma", "property": "Mössbauer parameters", "of": {"nucleus": "237Np"}, "method": {"name": "r²SCAN", "program": "dft", "known_error": "In our tests its isomer shifts missed 6 measured ones by 6 mm/s on average, of a range of 92."}, "notes": ["The parameters are for atoms at rest. They are calculated with harder PAW data than usual. Velocities are for the γ ray of 59.54 keV. They are calculated without the U, on the structure and in the magnetic order that r²SCAN+U gave. The coupling is eQVzz, for the ground level's tabulated quadrupole moment Q of +3886 mb (Stone, IAEA, INDC(NDS)-0833, 2021).", "The isomer shift is against NpAl₂, from the density at the nucleus by a straight line that is fitted to the measured shifts of 6 sites. So few sites, of which only one is in a metal, make the known error itself unsure. The one of Np(VI) was missed by 16 mm/s when it was left out of the fit. We haven't compared this nucleus's calculated couplings with measured ones.", "Spin–orbit coupling is left out, which can move the gradients at and beside Np. In our tests it moved some heavy elements' by next to nothing, and Bi's in Bi₂Se₃ by over half.", "The gradients are those of the magnetic state, whose order, uneven filling of the orbitals or slight distortion can give a site a gradient or an asymmetry that the structure's symmetry forbids.", "The remaining notes are on the crystal's structure and ground state.", "The ground state's moments on neptunium are the spins alone, without the orbital moments that spin–orbit coupling brings. The real moments on neptunium, and their order, may be quite different, or they may vanish.", "With spin–orbit coupling a gap in r²SCAN+U is usually too narrow, so it needn't be nearer the real one than the gap without.", "r²SCAN+U can choose the wrong magnetic order, or give one to a crystal that really has none."], "caution": "The crystal's structure or ground state is in some doubt; see the notes after the results.", "structure": {"cell": {"a": 8.684, "b": 11.171, "c": 6.87}, "sites": [["Na", "4c", 0.113, 0.25, 0.2131], ["Np", "8d", 0.1672, 0.0486, 0.6688], ["F", "4c", 0.1663, 0.25, 0.6593], ["F", "8d", 0.0044, 0.6048, 0.5783], ["F", "8d", 0.074, 0.5777, 0.2041], ["F", "8d", 0.1994, 0.1026, 0.9855], ["F", "8d", 0.2163, 0.6103, 0.8631]], "relaxed_in": "r²SCAN+U (U = 1 eV on Np)", "starting_structure": "a measured one from the Crystallography Open Database"}, "values": {"sites": {"Np": {"isomer_shift_mm_per_s": -5, "quadrupole_coupling_mm_per_s": null}}}, "ground_state": {"method": "r²SCAN+U", "program": "dft", "energy_above_hull_meV_per_atom": 0, "magnetic_order": "ferromagnetic", "kind_of_order_is_decided_in_this_method": false}, "notes_on_the_results": {"notes": ["At Np the calculation gives a quadrupole coupling eQVzz of +22.81 mm/s, from Vzz = +11.7 at 76° to its shortest bond (to F) and η = 0.31, with Vzz in 10²¹ V/m².", "No quadrupole coupling is given as a value, since the f shell may be partly filled, and this calculation can't be relied on for which of its orbitals are filled.", "No hyperfine field is given, since at Np it usually comes mostly from the 5f electrons' orbital moment, which needs spin–orbit coupling.", "The remaining notes are on the crystal's structure and ground state.", "The crystal's relaxation moved far from the starting structure.", "The magnetic order is undecided, since the lowest states are too close to rank with confidence.", "The gap depends on the order: in r²SCAN+U and on the same k-points, another state, with opposed spins and no net moment, has a gap that is 0.14 eV wider.", "The electrons with a U may settle in several states, and this is the lowest that a search found in this cell.", "The ground state's band edges weren't searched for again with spin–orbit coupling, so its gap with that may be too wide."]}, "run_times": {"this_property": ["r²SCAN single point, 2 runs (48 atoms, spin-polarised): 73 s (18 k-points) and 97 s (72 k-points) on 16 vCPUs (AMD EPYC).", "r²SCAN single point with electric field gradients (48 atoms, 72 k-points, spin-polarised, 800 eV cutoff): 7.8 min on 16 vCPUs (AMD EPYC).", "Together these used 2.8 vCPU-hours."]}}